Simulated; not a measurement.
{"formula": "Sc3SnTe2", "space_group": "C2/m", "property": "electric field gradients and quadrupole couplings", "method": {"name": "r²SCAN+rVV10", "program": "dft", "known_error": "In our tests on 74 crystals, 83 quadrupole couplings of various elements lay typically 10% from the measured ones, and within 25% four times in five, though small ones can be far off."}, "notes": ["The gradients are for atoms at rest. Vzz is the tensor's principal value of largest size. A coupling is the size of eQVzz/h, for the isotope's tabulated quadrupole moment Q (Stone, IAEA, INDC(NDS)-0833, 2021). A site's number counts its element's sites in the structure's order.", "Spin–orbit coupling is left out, which can move the gradients at and beside Sn and Te. In our tests it moved some heavy elements' by next to nothing, and Bi's in Bi₂Se₃ by over half."], "caution": "Some of these results are doubtful; see the notes after them.", "values": {"sites": {"Sc1": {"Vzz_1e21_V_per_m2": 1.46, "asymmetry": 0.18, "Vzz_axis": "towards a neighbouring Te", "isotope": "45Sc", "quadrupole_coupling_size_MHz": 7.76, "highest_NQR_line_MHz": 1.66}, "Sc2": {"Vzz_1e21_V_per_m2": 1.52, "asymmetry": 0.21, "Vzz_axis": "towards a neighbouring Te", "isotope": "45Sc", "quadrupole_coupling_size_MHz": 8.06, "highest_NQR_line_MHz": 1.72}, "Sn": {"Vzz_1e21_V_per_m2": null}, "Te1": {"Vzz_1e21_V_per_m2": 0.91, "asymmetry": 0.22}, "Te2": {"Vzz_1e21_V_per_m2": -2.9, "asymmetry": 0.04}, "Te3": {"Vzz_1e21_V_per_m2": 1.37, "asymmetry": 0.4}}}, "structure": {"cell": {"a": 7.186, "b": 12.451, "c": 7.206, "beta": 109.43}, "sites": [["Sc", "4i", 0.2636, 0, 0.7626], ["Sc", "8j", 0.2487, 0.3289, 0.7604], ["Sn", "4g", 0, 0.3326, 0], ["Te", "2a", 0, 0, 0], ["Te", "2d", 0, 0.5, 0.5], ["Te", "4h", 0, 0.1639, 0.5]], "relaxed_in": "r²SCAN+rVV10", "starting_structure": "a calculated one from the Alexandria database"}, "ground_state": {"method": "r²SCAN+rVV10", "program": "dft", "energy_above_hull_meV_per_atom": 27, "magnetic_order": "none"}, "notes_on_the_results": {"notes": ["In 10²¹ V/m², Vzz comes out as −0.24 (asymmetry 0.13) at Sn. That isn't given as a value, since it changes much with the k-points.", "At Te1, Te2 and Te3, a coarser mesh of k-points may change the gradient by up to a quarter, or by 0.04 × 10²¹ V/m² where it is small."]}, "run_times": {"this_property": ["r²SCAN+rVV10 single point with electric field gradients, 2 runs (12 atoms): 20 s (288 k-points) and 33 s (600 k-points) on 16 vCPUs (AMD EPYC)."]}}